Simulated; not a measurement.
{"formula": "Sr2PtIrO6", "space_group": "C2/m", "property": "band gap", "method": {"name": "HSE06, without phonons or spin–orbit coupling", "program": "dft", "known_error": "In our one test on a magnet of a 4d or 5d metal HSE06's gap was about 2 eV wider than the measured one, and in 44 magnetic insulators of 3d metals it missed by 0.7 eV on average."}, "notes": ["Whether the gap is direct is judged in the zone of the magnetic cell, which is twice as large as the crystal's primitive cell and folds its bands.", "HSE06 with spin–orbit coupling isn't set up here for magnets.", "Spin–orbit coupling, which is left out, may change this gap.", "The remaining notes are on the crystal's structure and ground state.", "The ground state's two gaps alone don't show whether spin–orbit coupling has inverted the bands.", "The magnetic orders were compared without spin–orbit coupling, which is strong on Ir, and can change which is lowest.", "r²SCAN can choose the wrong magnetic order, or give one to a crystal that really has none."], "caution": "Some of these results are doubtful; see the notes after them.", "structure": {"cell": {"a": 10.709, "b": 5.384, "c": 4.956, "beta": 108.01}, "sites": [["Sr", "4i", 0.2282, 0, 0.713], ["Pt", "2a", 0, 0, 0], ["Ir", "2d", 0, 0.5, 0.5], ["O", "4i", 0.3302, 0, 0.2305], ["O", "8j", 0.0747, 0.2473, 0.3046]], "relaxed_in": "r²SCAN", "starting_structure": "a calculated one from the Alexandria database"}, "values": {"band_gap_eV": 1.16, "gap_type": "indirect", "least_direct_gap_eV": 1.2, "band_gap_with_spin_orbit_eV": null}, "ground_state": {"method": "r²SCAN", "program": "dft", "energy_above_hull_meV_per_atom": 35, "band_gap_eV": 0.31, "band_gap_with_spin_orbit_eV": 0.16, "magnetic_order": "antiferromagnetic"}, "notes_on_the_results": {"notes": ["HSE06 can hold up moments and open a false gap in a compound of a 4d or 5d metal that is really a metal, as many ruthenates and molybdates are."]}, "run_times": {"this_property": ["HSE06 single point with band energies (20 atoms, 30 k-points, bands at 6 k-points, spin-polarised): 75 s on 16 vCPUs (AMD EPYC)."]}}